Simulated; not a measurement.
{"formula": "FePS3", "space_group": "P-1", "property": "the optical frequencies, with the atoms that move in each", "method": {"name": "lattice dynamics at Γ, starting from the crystal as relaxed in revPBE+D3", "program": "our DFT code", "run_in": "revPBE+D3", "as_run": ["Our DFT code calculated the vibrations at Γ by perturbation theory in revPBE+D3, for the relaxed crystal, in its magnetic order."], "in_general": "The harmonic frequencies at the zone centre of the primitive cell are calculated in the ground state's own method and magnetic order, for a metal or an insulator. They leave out the longitudinal shift, anharmonicity and the rest of the zone, so they can't show that a crystal is stable. Against 15 or more crystals' measurements, r²SCAN's and HSE06's highest frequency was typically 2 or 3% off, more if soft. Our DFT code gives the force constants, or VASP the forces on displaced atoms, from which our own scripts take them. The scripts impose the crystal's symmetry and the acoustic sum rule, and find the modes."}, "notes": ["Our DFT code calculated the vibrations at Γ by perturbation theory in revPBE+D3, for the relaxed crystal, in its magnetic order."], "caution": "Some of these results are doubtful; see the notes after them.", "values": {"lowest_optical_vibration_at_Γ_in_cm⁻¹": 60, "highest_vibration_at_Γ_without_the_longitudinal_shift_in_cm⁻¹": 566}, "structure": {"cell": {"a": 5.845, "b": 5.886, "c": 6.425, "alpha": 72.16, "beta": 81.76, "gamma": 60.78}, "sites": [["Fe", "2i", 0.1517, 0.1468, 0.4971], ["P", "2i", 0.4934, 0.4469, 0.6796], ["S", "2i", 0.1557, 0.4217, 0.757], ["S", "2i", 0.171, 0.9144, 0.2328], ["S", "2i", 0.4955, 0.7583, 0.7546]], "relaxed_in": "revPBE+D3", "starting_structure": "a measured one from the Crystallography Open Database"}, "notes_on_the_results": {"notes": ["Optical vibrations at Γ in cm⁻¹, each with the element that has the largest share of its kinetic energy: 60 (75% Fe), 94 (54% Fe), 124 (46% S), 134 (53% S), 147 (62% Fe), 153 (46% Fe), 161 (47% Fe), 164 (70% S), 173 (63% S), 205 (72% S), 214 (87% S), 215 (99% S), 217 (68% S), 228 (88% S), 232 (82% S), 249 (85% S), 249 (86% S), 259 (71% S), 262 (86% S), 271 (83% S), 365 (81% S), 431 (78% S), 539 (68% P), 553 (69% P), 556 (59% P), 561 (63% P), 566 (59% P). In a polar crystal these are the transverse frequencies.", "Each element's frequency in cm⁻¹, if one of its atoms moved in every primitive cell, all in step, with the other atoms held, as a root mean square over sites and directions: Fe 145, P 432 and S 280. The root mean square of all the frequencies at Γ, with the three acoustic ones as zero, is 297 cm⁻¹."], "on_the_method": {"caveats": ["D3's coefficients change steeply with this crystal's size, which may have given it a false cell, energy, modulus or magnetic order."]}}, "run_times": {"this_calculation": ["Our DFT code, revPBE+D3 DFPT Γ-point phonons with their ground state, 2 runs (20 atoms, spin-polarised): 41 min (120 k-points) and 14 h (432 k-points) on 16 vCPUs (Intel Xeon)."]}}